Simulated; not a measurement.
{"formula": "BiF5", "space_group": "C2/c", "property": "relaxed structure and formation energy", "method": {"name": "r²SCAN+rVV10", "program": "dft", "known_error": "On crystals of molecules or chains in our tests, it missed measured formation enthalpies by 0.07 eV per atom and volumes by 3% on average; but in 131 F-rich crystals, r²SCAN+rVV10, mostly without a U, made every volume smaller than the measured one, by 6% on average. Its competing phases and elements may have used any of our builds. Put on one zero, their energies agreed within 0.13 meV per atom in nine of ten, but about one magnetic run in fifty ended in another state."}, "notes": ["The values with spin–orbit coupling rest on a further run, with no atom moved. All the others leave it out. In our tests on four compounds of Pb, formation energies lay 0.12 eV per atom below measured enthalpies on average without the coupling, and 0.03 below with it.", "The hull is built from a list of measured and predicted phases of these elements, in the same method. Most of those were relaxed by a learned potential and then loosely by DFT, which in a few left the potential's cell as it was.", "Without spin–orbit coupling, which lowers free atoms of Tl, Pb, Bi and Po, the cohesive energy is too high.", "A label such as F1 counts that element's sites, in the structure's order.", "The formation energy is relative to rhombohedral Bi and F₂ molecules.", "The gap of a halide in r²SCAN+rVV10 is typically 25 to 35% too narrow, by our tests."], "structure": {"cell": {"a": 5.129, "b": 9.486, "c": 7.578, "beta": 104.57}, "sites": [["Bi", "4c", 0.25, 0.25, 0], ["F", "4e", 0, 0.6706, 0.25], ["F", "8f", 0.055, 0.1467, 0.4486], ["F", "8f", 0.1739, 0.412, 0.1401]], "relaxed_in": "r²SCAN+rVV10", "before_relaxation": {"source": "a calculated one from the Materials Project", "space_group": "P2_1/c", "cell": {"a": 5.097, "b": 10.087, "c": 8.243, "beta": 113.29}, "sites": [["Bi", "4e", 0.118, 0.2461, 0.3948], ["F", "4e", 0.0972, 0.5826, 0.2137], ["F", "4e", 0.1134, 0.1905, 0.6456], ["F", "4e", 0.2453, 0.654, 0.6654], ["F", "4e", 0.3382, 0.0967, 0.0199], ["F", "4e", 0.4776, 0.1449, 0.4469]]}}, "values": {"formation_energy_eV_per_atom": -1.964, "energy_above_hull_meV_per_atom": 17, "cohesive_energy_eV_per_atom": 3.13, "band_gap_eV": 2.81, "gap_is_direct": true, "least_direct_gap_eV": 2.81, "density_g_per_cm3": 5.66, "volume_Å3_per_atom": 14.87, "magnetic_order": "none", "formation_energy_with_spin_orbit_eV_per_atom": -1.879, "band_gap_with_spin_orbit_eV": 2.85, "least_direct_gap_with_spin_orbit_eV": 2.85, "dimensions_of_bonding": 1, "is_polar": false, "nearest_neighbours_Å": {"Bi–F": 1.96}, "neighbours": {"Bi": "6 F (2 at 1.96, 2 at 1.97 and 2 at 2.14 Å) [BiF₆ octahedron]", "F1": "2 Bi at 2.14 Å (139° apart)", "F2": "1 Bi at 1.97 Å", "F3": "1 Bi at 1.96 Å"}, "lowest_mixture_of_other_formulas": [{"formula": "Bi4F15", "space_group": "R-3c", "share_of_atoms": 0.792, "formation_energy_eV_per_atom": -2.326, "structure_is_by_analogy": true}, {"formula": "F2", "space_group": "Cmce", "share_of_atoms": 0.208, "formation_energy_eV_per_atom": -0.092, "structure_is_from": "the Materials Project"}], "energy_above_that_mixture_meV_per_atom": -103}, "measured": ["Measured on BiF5 (tetragonal, I4/m): density 5.4 g/cm³.", "Measured on BiF5 (I4/m): density 5400 kg/m³ (298 K).", "Measured on BiF5 (I4/m): volume 15.26 Å³/atom (diffraction)."], "notes_on_the_results": {"notes": ["DFT reaches this structure both by itself and after a learned potential has taken the relaxation's first steps. No distortion of lower symmetry was looked for, except any that an order of spins or orbitals brings, so the crystal may be unstable against one.", "The crystal's relaxation began in space group P2_1/c with 24 atoms in the primitive cell, and ended within 0.03 Å of the higher symmetry of space group C2/c.", "Through its 6 F, Bi shares corners with 2 Bi (Bi–F–Bi 139°).", "The strongest bonds, judged by their lengths, form chains, and the shortest contact between those is F–F at 2.73 Å.", "The crystal lies 17 meV per atom above another structure of this formula, a measured one (COD 1537392) in space group I4/m. That structure has a formation energy of −1.980 eV per atom and 14.0 Å³ per atom, and is listed with 6 atoms in its primitive cell. On its own mesh of k-points, that structure's gap is 2.7 eV in r²SCAN+rVV10.", "No moments survive from a start with parallel spins.", "The band gap is direct, at Γ."]}, "run_times": {"relaxation_and_ground_state": ["The learned potential PET-MAD, first guess at the structure, which DFT may not use (24 atoms): 19 s on 4 vCPUs (AMD EPYC).", "r²SCAN+rVV10 single point, 2 runs (24 atoms, 24 k-points, spin-polarised): 8 s each on 16 vCPUs (AMD EPYC).", "r²SCAN+rVV10 single point, 2 runs (12 atoms): 7 s (40 k-points) and 13 s (60 k-points, spin-polarised) on 4 vCPUs (AMD EPYC).", "r²SCAN+rVV10 relaxation, 7 runs: from 7 s (24 atoms, 20 k-points, 2 steps) to 25 s (24 atoms, 24 k-points, 13 steps) on 16 vCPUs (AMD EPYC), summing to 93 s.", "r²SCAN+rVV10 single point with band energies (12 atoms, 60 k-points, bands at 114 k-points): 7 s on 16 vCPUs (AMD EPYC).", "r²SCAN+rVV10 single point with band energies (12 atoms, 60 k-points, bands at 29 k-points): 12 s on 4 vCPUs (AMD EPYC).", "r²SCAN+rVV10+SOC single point with band energies (12 atoms, 40 k-points, bands at 10 k-points): 7 s on 16 vCPUs (AMD EPYC).", "Together these used 36 vCPU-minutes."]}}